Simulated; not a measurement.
{"formula": "TiNi3", "space_group": "P6_3/mmc", "property": "relaxed structure and ground state", "method": {"name": "PBE", "program": "VASP 6.6.1", "in_general": "The crystal is relaxed with density functional theory in VASP, a plane-wave PAW code, using PBE, a GGA functional, with spin. DFT starts from a learned potential's guess (PET-MAD or PET-OMat) where that lies near the starting structure, and from the starting structure too where the guess goes far. A few collinear magnetic orders are tried wherever a moment survives, and the relaxation keeps the starting symmetry unless such an order lowers it. All this is at 0 K, for perfectly ordered crystals, without zero-point energy, spin–orbit coupling, a Hubbard U or long-range dispersion forces. VASP gives the energies, forces and stresses, and our own optimiser moves the atoms and the cell, with the stress corrected for the finite cutoff."}, "values": {"volume_Å3_per_atom": 11.77, "density_g_per_cm3": 7.9, "formation_energy_eV_per_atom": -0.491, "band_gap_eV": 0.0, "magnetic_order": "none"}, "structure": {"cell": {"a": 5.109, "c": 8.332}, "sites": [["Ti", "2a", 0, 0, 0], ["Ti", "2c", "1/3", "2/3", 0.25], ["Ni", "6g", 0.5, 0, 0], ["Ni", "6h", 0.8282, 0.6564, 0.25]], "relaxed_in": "PBE", "starting_structure": "a measured one from the Crystallography Open Database", "before_relaxation": {"space_group": "P6_3/mmc", "cell": {"a": 5.096, "c": 8.304}, "sites": [["Ti", "2a", 0, 0, 0], ["Ti", "2c", "1/3", "2/3", 0.25], ["Ni", "6g", 0.5, 0, 0], ["Ni", "6h", 0.8334, 0.6668, 0.25]]}}, "measured": ["Measured at an unlisted temperature: a = 5.096 Å and c = 8.304 Å (Zeitschrift für Kristallographie 101, 78, 1939; COD 1010452). Cells that old were often given in kX units, and so may be 0.2% too short. The relaxed volume is 0.8% larger. In the measured cell, the relaxed fractional coordinates put every atom within 0.05 Å of its measured place."], "notes_on_the_results": {"notes": ["Relaxed TiNi₃: space group P6_3/mmc, 16 atoms in the primitive cell, 11.77 Å³ per atom, 7.90 g/cm³", "Neighbours: Ti1 has 12 Ni (6 at 2.55 and 6 at 2.58 Å) [cuboctahedron]. Ti2 has 12 Ni at 2.55 Å [anticuboctahedron]. Ni1 has 8 Ni (4 at 2.54 and 4 at 2.55 Å) and 4 Ti at 2.55 Å [cuboctahedron]. Ni2 has 8 Ni (2 at 2.48, 4 at 2.54 and 2 at 2.63 Å) and 4 Ti (2 at 2.55 and 2 at 2.58 Å) [anticuboctahedron]. The shortest Ti–Ti distance is 3.61 Å.", "Formation energy: −0.491 eV per atom, from hcp Ti (space group P6_3/mmc) and ferromagnetic fcc Ni (space group Fm-3m).", "Magnetism: no moments. No lower state came from starting with parallel spins.", "Band gap (PBE): none, as the valence and conduction bands overlap, by at least 0.59 eV. The density of states at the Fermi level, averaged over about 0.1 eV, is 0.19 per eV per atom."]}, "run_times": {"this_calculation": ["VASP, PBE single point, 4 runs (16 atoms): from 95 s (48 k-points, spin-polarised, light settings) to 2.3 min (320 k-points) on 32 vCPUs (Intel Xeon), summing to 7.8 min.", "The learned potential PET-OMat, finite-difference Hessian to precondition DFT's relaxation (16 atoms): 10 s on 4 vCPUs (Intel Xeon).", "VASP, PBE relaxation (16 atoms, 144 k-points, 3 steps): 3.4 min on 32 vCPUs (Intel Xeon).", "VASP, PBE single point with band energies (16 atoms, 320 k-points, bands at 298 k-points): 17 min on 32 vCPUs (Intel Xeon).", "Together these used 15 vCPU-hours."]}}